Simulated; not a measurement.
{"fragment": "SiCl4", "formula": "SiCl4", "covered_by": "CH2CHCH2*, 6 in the cell, or 3.8 a nm²", "face": "PtSi(011)", "about": "Part of a network of reactions for the thermal atomic layer deposition of PtSi on itself. The slab was cut from the crystal at rev-vdW-DF2's lattice (a = 5.657, b = 3.626, c = 5.967 Å), and is 8.2 Å thick, with its lowest 50% of atoms held and Si outermost. In rev-vdW-DF2 it had the lowest surface energy of 37 endings of 9 low-index faces that aren't polar, each in its smallest cell, at chemical potentials midway between those of the film's equilibria with its two neighbouring solids. In rev-vdW-DF2's tests of this slab with Cl, CO and an adatom, a finer k-mesh than the energies' moved an energy of adsorption by up to 0.02 eV (1.4%), and more held layers by 0.11 eV (9.7%), where the percentages are of those energies' mean size.", "method": "Plane-wave PAW DFT in our DFT code. rev-vdW-DF2 made the structures and vibrations, from starts that learned potentials proposed, and r²SCAN+rVV10, optB88-vdW and RPBE are single points on those structures. optB88-vdW is close kin to rev-vdW-DF2, so their agreement shows little. RPBE has no dispersion, so it binds large fragments too weakly, to the slab and to each other. A star marks what is adsorbed. Energies are electronic, with no zero-point energy unless they say so. PET-MAD ran with D3 dispersion. The slab is Pt48Si48, with its lowest 48 atoms held, in a cell of 1.58 nm² by 27.5 Å, with a dipole correction. Its k-mesh is 2×2 shifted for structures and 2×2 shifted for energies, which are extrapolated from a Gaussian smearing of 0.2 eV. Each energy had a search for lower electronic states. rev-vdW-DF2's also tested for a magnet, and the other methods have spin only where it found one. In a bond or a structure the slab's atoms are marked (s) and the layer's (l), and z is from the slab's highest atom under the layer alone. Atoms count as bonded within 1.22 times the sum of their covalent radii plus 0.1 Å, and hollows of different stacking aren't told apart. Wavenumbers are with the slab held still, so by the reduced mass the stretch of a bond to one of its atoms is too low, by up to about half where that atom is much the lighter. The layer is held still too, so the stretch of a heavy atom's bond to one of its light atoms can be several times too low. The layer's copies are spectators, and whatever the equation names is added to them. Every structure has that same count, which stay whole on the slab but are arranged anew, and its energy is taken against the layer alone, as its own search arranged it, which needn't be the lowest way. What is added can squeeze the spectators into the rest of a small cell, which can cost more than on a wide face at this coverage. Only a metal atom that is added, bare or in a complex, may bond to spectators, and not if one of its ligands is their like. Any other bond to one counts as another species, and so as another step. Whether such a layer would form, or last at a process's temperature, isn't tested here.", "the_layer_alone_in_rev-vdW-DF2": {"copies_by_their_bonds": {"C to 1 Si": 4, "C to 1 Pt; C to 1 Si (×2)": 2}}, "known_errors": ["Against 9 binding energies of H, O and small molecules on Ru, Rh and Ir, derived from measurements, the mean absolute error was 0.33 eV (29% of the mean size) in rev-vdW-DF2, 0.49 (43%) in r²SCAN+rVV10, 0.33 (29%) in optB88-vdW and 0.29 (25%) in RPBE. In rev-vdW-DF2, all of them were too strong. RPBE's error is mostly that of NH₃ and two alkanes, which it binds too weakly or not at all. In rev-vdW-DF2, 7 differences between them of over 0.2 eV (0.61 on average) were 25% off, and 100% had the right sign. So rev-vdW-DF2 missed our pass mark (0.2 eV and 25%, with differences under 50% off and 85% right in sign). Trends between faces are barely tested. No measured case had a halogen, a precursor or a large ligand, or was on Mo or a compound.", "That check is of clean faces. Among spectators only two values were checked, water's binding among O on Ru and CO's barrier to burning among O on Rh (with 0.44 of a layer, against the measured 0.5), and the mean absolute error was 0.18 eV (20% of the mean size) in rev-vdW-DF2, 0.33 (37%) in r²SCAN+rVV10, 0.18 (21%) in optB88-vdW and 0.27 (30%) in RPBE. These are too few for a pass.", "A lower arrangement may exist. A fragment that is no step's reactant has seldom had such a start.", "Of 161 random states and tops on covered faces, a search twice as long from another seed found one lower by over 0.1 eV for 29 (18%), by 1.12 eV at most, and only a higher one for 25. It found one for 1 of the 2 that had none.", "In 14 random cases with no spin in the narrower cells, VASP's r²SCAN+rVV10 gave the saddles' heights over their two ends within 0.008 eV of this program's on average (1.0% of their mean size), and 0.04 eV at worst."], "search": "The learned potential PET-MAD relaxed 56 starts, and then 32 changes to the lowest. The starts brought the free molecule down onto the layer or into a hole in it, or took its poses from the clean face, so a lower form may lie behind a barrier. Another learned potential relaxed the lowest again. DFT relaxed 5 of the proposed structures.", "reaction": "SiCl4(g) → SiCl4*", "its_energy_eV": {"covered": {"rev-vdW-DF2": -0.49, "r²SCAN+rVV10": -0.53, "optB88-vdW": -0.68, "RPBE": 0.34, "range": "1.02 eV, 200% of their mean size (0.19 eV without RPBE)", "signs": "differ, but only by RPBE's"}, "clean": {"rev-vdW-DF2": -0.39, "r²SCAN+rVV10": -0.44, "optB88-vdW": -0.51, "RPBE": 0.24}}, "rise_from_the_clean_face_eV": {"rev-vdW-DF2": -0.1, "r²SCAN+rVV10": -0.09, "optB88-vdW": -0.17, "RPBE": 0.1, "range": "0.27 eV, 235% of their mean size (0.08 eV without RPBE)", "signs": "differ, but only by RPBE's"}, "in_rev-vdW-DF2": {"bonded": "it lies clear of the slab", "bonded_on_the_clean_face": "no bond to the slab", "bonds_to_the_slab_Å": "none, and the nearest contact is 3.88 Å", "own_bonds_Å": {"Cl1–Si2": 2.04, "Si2–Cl3": 2.04, "Si2–Cl4": 2.04, "Si2–Cl5": 2.04}, "bader_charge_e": -0.02, "bader_charges_e": {"Cl1": -0.72, "Si2": 2.86, "Cl3": -0.72, "Cl4": -0.72, "Cl5": -0.72}, "work_function_eV": {"the_layer_alone": 4.15, "with_it": 4.15}, "wavenumbers_cm-1": "15 22 31 34 39 58 141 144 206 208 210 392 579 585 588", "to_the_nearest_spectators_Å": ["Cl4–H(l) 2.82", "Cl4–H(l) 3.02", "Cl1–H(l) 3.24"], "structure_Å": "Cl1 0.00 0.00 4.41; Si2 1.26 1.60 4.55; Cl3 0.21 3.22 5.19; Cl4 2.08 1.98 2.73; Cl5 2.74 1.17 5.89; H(l) 1.45 -0.62 1.82; H(l) 5.07 1.58 2.46; H(l) -1.93 -1.28 2.14"}, "run_times": ["a search for a fragment's layers with the learned potential PET-MAD (208 atoms): 12,442 s on 16 vCPUs (AMD EPYC).", "anneals by molecular dynamics, and relaxations with a learned potential, and not DFT (144 atoms): 141 s on one shared H100.", "relaxations with a learned potential, and not DFT, 2 runs (144 to 149 atoms): 2 to 3 s each on one shared H100.", "rev-vdW-DF2 relaxation of a slab in our DFT code, 9 runs (144 to 149 atoms): 336 to 776 s each on 16 vCPUs (AMD EPYC, Intel Xeon).", "rev-vdW-DF2 single point on a slab in our DFT code, with a search for lower electronic states, 3 runs (144 to 149 atoms): 88 to 681 s each on 16 vCPUs (AMD EPYC, Intel Xeon).", "a search for a fragment's poses with the learned potential PET-MAD (101 atoms): 627 s on 16 vCPUs (Intel Xeon).", "a search for a fragment's poses among spectators with the learned potential PET-MAD (149 atoms): 721 s on 16 vCPUs (AMD EPYC).", "r²SCAN+rVV10 single point on a slab in our DFT code, with a search for lower electronic states, 2 runs (144 to 149 atoms): 264 to 353 s each on 16 vCPUs (AMD EPYC, Intel Xeon).", "optB88-vdW single point on a slab in our DFT code, with a search for lower electronic states, 2 runs (144 to 149 atoms): 92 to 113 s each on 16 vCPUs (AMD EPYC, Intel Xeon).", "RPBE single point on a slab in our DFT code, with a search for lower electronic states, 2 runs (144 to 149 atoms): 64 s each on 16 vCPUs (AMD EPYC, Intel Xeon).", "rev-vdW-DF2 force constants of an adsorbate by finite differences in our DFT code (149 atoms): 3,883 s on 16 vCPUs (Intel Xeon)."]}